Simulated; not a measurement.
{"formula": "Ru2PdPt3", "space_group": "P4/mmm", "property": "magnetocrystalline anisotropy and orbital moments", "method": {"name": "r²SCAN with spin–orbit coupling, in the projected form, by second variation, summed by tetrahedra", "program": "dft", "known_error": "On 20 ferromagnetic metals in our tests, given their measured structures and orders, it had the measured easy direction for 16 and the anisotropy constant within a factor of two for 10, but another order can reverse its sign. r²SCAN has no unique form for spins that can tilt. On 60 random magnets with small cells, in the DFT code but with smearing, older PAW data and coarser k-meshes, the spin–orbit part in its multicollinear form, which we trust less, differed from the projected form's by a median of 21%, and had the other sign for 6. In the projected form, second variation came within 10% of self-consistent runs for 56 of the 58 of those that had both."}, "notes": ["The anisotropy field is 2K/M, the magnetic hardness is √(K/μ₀M²), and the bound on the energy product is for a coercivity as large as that field.", "With so heavy an element, second variation can be a third off a self-consistent result.", "The anisotropy is for 0 K, and includes the dipolar energy. We haven't tested the orbital moments against measurements.", "An element's sites are numbered as they come in the structure."], "caution": "The crystal's structure or ground state is in some doubt; see the notes after the results.", "values": {"anisotropy_constant_MJ_per_m3": 1.7, "anisotropy_energy_meV_per_magnetic_atom": 0.47, "easy_axis": "c", "direction_is_clear_of_the_k_point_error": true, "anisotropy_field_T": 18, "magnetic_hardness_parameter": 6.2, "bound_on_the_energy_product_kJ_per_m3": 11, "spin_magnetisation_T": 0.24, "orbital_moments_μB": {"spins along c": {"Ru": 0.067, "Pd": 0.029, "Pt1": 0.006, "Pt2": 0.0}, "spins along a": {"Ru": 0.058, "Pd": 0.013, "Pt1": -0.004, "Pt2": 0.009}}}, "structure": {"cell": {"a": 2.733, "c": 11.755}, "sites": [["Ru", "2g", 0, 0, 0.3337], ["Pd", "1a", 0, 0, 0], ["Pt", "1d", 0.5, 0.5, 0.5], ["Pt", "2h", 0.5, 0.5, 0.1747]], "relaxed_in": "r²SCAN", "starting_structure": "a calculated one from the Alexandria database"}, "ground_state": {"method": "r²SCAN", "program": "dft", "energy_above_hull_meV_per_atom": 51, "magnetic_order": "ferromagnetic"}, "notes_on_the_results": {"notes": ["Spin–orbit coupling is added to the collinear state by second variation. In r²SCAN the spin moments within atomic spheres are Ru 0.60, Pd 0.09, Pt1 0.21, Pt2 0.14 μB.", "The easy axis is c. Spins at right angles to it, along a, cost 0.47 meV per magnetic atom more, so K = 1.70 MJ/m³, to within about 0.34 from the k-points and how they are summed.", "In meV per magnetic atom, the energy along a less that along c is made of +0.282 from spin–orbit coupling in second variation with smearing, +0.187 from removing the smearing and −0.002 from the dipolar fields between the atoms (without a sample's shape). Half the change in each element's spin–orbit energy is Ru −0.196, Pd −0.036, Pt +0.283. That splits what two elements cause together equally between them, and would add up to the first part if second order were exact. Here the shares add up to +0.051, which is far from it, so they are at best a rough guide to which element causes the anisotropy.", "Orbital moments are means over a site's atoms, projected on orthogonalised (Löwdin) atomic orbitals, in second variation, and positive where parallel to the atom's spin.", "The dipolar part is summed over the spin density of the run without spin–orbit coupling. It leaves out each atom's field on itself, taking an atom to be all the points that lie nearest to it.", "In its projected form, r²SCAN sees the spin density only along the direction that is being tested, so a tilt of the spins away from that direction has no exchange field.", "By the DFT code's own check, second variation's spin–orbit part may be off even in sign, through terms of higher order in the coupling or too coarse a k-mesh.", "The finest k-mesh has 10,800 points. The directions' energies are summed on it by tetrahedra, which have no smearing but converge more slowly with the k-mesh. The density, the spin and orbital moments and the elements' shares have a Gaussian smearing of 0.1 eV. The PAW data and the cutoff, of 627 eV, are the defaults of the DFT code.", "The remaining notes are on the crystal's structure and ground state.", "DFT often gives a metal weak moments that the real one lacks, so this one's may not be real.", "The ground state leaves out spin–orbit coupling, which is strong on Ru, and can change or remove the moments, and with them the order and any gap."]}, "run_times": {"this_property": ["r²SCAN single point (6 atoms, 400 k-points, spin-polarised): 30 s on 4 vCPUs (Intel Xeon).", "NumPy and SciPy, dipolar sum over the spin density: 4 s on 4 vCPUs (Intel Xeon).", "r²SCAN single point with force-theorem magnetic anisotropy, continued from the converged state, 2 runs (6 atoms, 400 k-points, spin-polarised): 2.9 min (3,200-point k-mesh for the non-self-consistent bands) and 6.4 min (10,800-point k-mesh for the non-self-consistent bands) on 4 vCPUs (Intel Xeon).", "Together these used 40 vCPU-minutes."]}}